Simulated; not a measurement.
{"formula": "BaBr2", "space_group": "Pnma", "property": "the gap, split-off energies, and Rashba and valley splittings of an insulator", "method": {"name": "a study of the band edges with spin–orbit coupling, starting from the crystal as relaxed in r²SCAN+rVV10", "program": "dft", "settings": {"functional": "r2SCAN"}, "run_in": "r²SCAN with spin–orbit coupling", "as_run": ["The DFT code calculated the crystal again in r²SCAN with spin–orbit coupling, self-consistently and with no atom moved."], "in_general": "The DFT code finds the band edges self-consistently with spin–orbit coupling, on the ground state's structure. A Rashba or other linear coefficient is half the slope at which the spins' branches part, from where time reversal joins them. In r²SCAN, split-off energies lie typically 5% under the measurements in Carrier and Wei (arXiv:cond-mat/0403409). One giant Rashba splitting matches Sakano's photoemission (arXiv:1205.3005). The gaps are too narrow. The DFT code gives the levels and spins. Our own scripts take their differences and slopes, and take the crystal field out of a split-off energy by Hopfield's model."}, "notes": ["The DFT code calculated the crystal again in r²SCAN with spin–orbit coupling, self-consistently and with no atom moved.", "The crystal has an inversion, which with time reversal keeps every level twofold, so no band's spins are split."], "caution": "Some of these results are doubtful; see the notes after them.", "structure": {"cell": {"a": 8.232, "b": 4.932, "c": 9.921}, "sites": [["Ba", "4c", 0.2487, 0.25, 0.1199], ["Br", "4c", 0.0292, 0.25, 0.8294], ["Br", "4c", 0.1438, 0.25, 0.4312]], "relaxed_in": "r²SCAN+rVV10", "starting_structure": "a measured one from the Crystallography Open Database"}, "values": {"band_gap_with_spin–orbit_coupling_in_r²SCAN_in_eV": 4.56, "split-off_energy_of_the_valence_edge_in_r²SCAN_in_eV": null, "spin_splitting_at_the_valence_edge_in_r²SCAN_in_meV": 0, "linear_coefficient_of_the_valence_edge's_spin_splitting_in_r²SCAN_in_eV_Å": 0, "share_of_Rashba's_pattern_in_the_valence_edge's_spins_in_r²SCAN_in_%": 0, "share_of_the_valence_edge's_spins_on_one_axis_in_r²SCAN_in_%": null, "overall_share_of_the_valence_edge's_spins_on_one_axis_in_r²SCAN_in_%": null, "split-off_energy_of_the_conduction_edge_in_r²SCAN_in_eV": null, "spin_splitting_at_the_conduction_edge_in_r²SCAN_in_meV": 0, "linear_coefficient_of_the_conduction_edge's_spin_splitting_in_r²SCAN_in_eV_Å": 0, "share_of_Rashba's_pattern_in_the_conduction_edge's_spins_in_r²SCAN_in_%": 0, "share_of_the_conduction_edge's_spins_on_one_axis_in_r²SCAN_in_%": null, "overall_share_of_the_conduction_edge's_spins_on_one_axis_in_r²SCAN_in_%": null, "valley_splitting_of_the_valence_edge_in_r²SCAN_in_meV": 0}, "notes_on_the_results": {"notes": ["Band gap with the coupling: 4.56 eV, direct, at Γ, against 4.72 eV without it.", "Without the coupling, the valence edge at Γ has three levels within 69 meV. With it, the second pair of levels there lies 37 meV lower than the first, and the third 427 meV lower. The closest fit to one threefold level has a split-off energy of 405 meV. That doesn't count as a value, since without the coupling another level lies only 284 meV beyond them, and may be among those pairs.", "Without the coupling, the conduction edge isn't a threefold level that lies clear of the other bands, so it gets no split-off energy."]}, "run_times": {"this_calculation": ["r²SCAN single point, 2 runs (12 atoms): 4 s (24 k-points) and 9 s (108 k-points) on 4 vCPUs (AMD EPYC).", "r²SCAN single point with band energies (12 atoms, 24 k-points, bands at 54 k-points): 5 s on 16 vCPUs (AMD EPYC).", "r²SCAN single point with band energies (12 atoms, 24 k-points, bands at 14 k-points): 7 s on 4 vCPUs (AMD EPYC).", "r²SCAN+SOC single point with band energies (12 atoms, 24 k-points, with a search for the band edges over many further k-points): 2.2 min on 16 vCPUs (AMD EPYC).", "Together these used 38 vCPU-minutes."]}}